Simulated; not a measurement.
{"formula": "RhAsTe", "space_group": "Pca2_1", "property": "relaxed structure and formation energy", "method": {"name": "r²SCAN", "program": "dft", "known_error": "On compounds other than oxides and halides in our tests, it missed measured formation enthalpies by 0.06 eV per atom and volumes by 1.6% on average. Its competing phases and elements may have used any of our builds. Put on one zero, their energies agreed within 0.13 meV per atom in nine of ten, but about one magnetic run in fifty ended in another state."}, "notes": ["A learned potential took the relaxation's first steps, and DFT finished it. No distortion of lower symmetry was looked for, except any that an order of spins or orbitals brings, so the crystal may be unstable against one.", "The values with spin–orbit coupling rest on a further run, with no atom moved. All the others leave it out.", "The hull is built from a list of measured and predicted phases of these elements, in the same method. Most of those were relaxed by a learned potential and then loosely by DFT, which in a few left the potential's cell as it was.", "In our tests the cohesive energies of 22 transition metals missed by 0.4 eV per atom on average, and a compound carries its elements' errors in proportion.", "The formation energy is relative to fcc Rh, black As (not its usual form) and trigonal Te."], "caution": "Some of these results are doubtful; see the notes after them.", "structure": {"cell": {"a": 6.204, "b": 6.217, "c": 6.206}, "sites": [["Rh", "4a", 0.0109, 0.2345, 0], ["As", "4a", 0.1251, 0.1197, 0.3709], ["Te", "4a", 0.1185, 0.6365, 0.1152]], "relaxed_in": "r²SCAN", "before_relaxation": {"source": "a calculated one from the Alexandria database", "space_group": "Pca2_1", "cell": {"a": 6.24, "b": 6.252, "c": 6.241}, "sites": [["Rh", "4a", 0.0111, 0.2349, 0], ["As", "4a", 0.126, 0.1189, 0.3697], ["Te", "4a", 0.1193, 0.6356, 0.1155]]}}, "values": {"formation_energy_eV_per_atom": -0.554, "energy_above_hull_meV_per_atom": 8, "cohesive_energy_eV_per_atom": 4.08, "band_gap_eV": 0.61, "gap_is_direct": false, "least_direct_gap_eV": 1.08, "density_g_per_cm3": 8.47, "volume_Å3_per_atom": 19.95, "magnetic_order": "none", "formation_energy_with_spin_orbit_eV_per_atom": -0.548, "band_gap_with_spin_orbit_eV": 0.57, "least_direct_gap_with_spin_orbit_eV": 0.99, "dimensions_of_bonding": 3, "is_polar": true, "nearest_neighbours_Å": {"Rh–As": 2.49, "As–Te": 2.62}, "neighbours": {"Rh": "3 As (1 at 2.49, 1 at 2.50 and 1 at 2.51 Å) and 3 Te (1 at 2.64, 1 at 2.66 and 1 at 2.68 Å) [RhAs₃Te₃ octahedron, angles 83 to 98°]", "As": "3 Rh (1 at 2.49, 1 at 2.50 and 1 at 2.51 Å) and 1 Te at 2.62 Å", "Te": "1 As at 2.62 Å and 3 Rh (1 at 2.64, 1 at 2.66 and 1 at 2.68 Å)"}, "lowest_mixture_of_other_formulas": [{"formula": "RhAs2", "space_group": "P2_1/c", "share_of_atoms": 0.5, "formation_energy_eV_per_atom": -0.568, "structure_is_from": "the Materials Project"}, {"formula": "RhTe2", "space_group": "C2/m", "share_of_atoms": 0.5, "formation_energy_eV_per_atom": -0.469, "structure_is_by_analogy": true}], "energy_above_that_mixture_meV_per_atom": -36}, "measured": ["Measured on RhAsTe (pyrite type, Pa-3): density 8.66 g/cm³ (298 K, X-ray density).", "Measured on RhAsTe (pyrite-type derivative): density 8.66 g/cm³ (298 K, X-ray density)."], "notes_on_the_results": {"notes": ["With a gap as narrow as this crystal's, r²SCAN can put the wrong valley lowest, as it does in Ge.", "Through its 3 As, Rh shares corners with 6 Rh (Rh–As–Rh 117 to 118°). That count leaves out Te.", "The crystal lies 8 meV per atom above another structure of this formula, one built by analogy in space group Pbca. That structure has a formation energy of −0.562 eV per atom and 20.3 Å³ per atom, and is listed with 24 atoms in its primitive cell. On its own mesh of k-points, that structure's gap is 0.5 eV in r²SCAN (a full calculation, which looks between those k-points, may find it up to 1 eV narrower, or closed).", "The RhTe₂ in the mixture lies 37 meV per atom below a measured form, which is in space group Pa-3 (COD 4124648).", "No moments survive from a start with parallel spins.", "The band gap is indirect, from a point near k = (0.38, 0.36, 0) to a point near k = (0, 0.11, 0). The least direct gap lies at a point near k = (0, 0.24, 0). Here k is in the reciprocal axes of the conventional cell.", "Without spin–orbit coupling, a narrow gap in r²SCAN of a compound of Sb, Te, Hg or Tl can be too wide as well as too narrow."]}, "run_times": {"relaxation_and_ground_state": ["The learned potential PET-MAD, first guess at the structure, which DFT may not use (12 atoms): 17 s on 4 vCPUs (AMD EPYC).", "r²SCAN single point, 4 runs (12 atoms): from 11 s (54 k-points) to 33 s (6×6×6 k-mesh) on 4 vCPUs (AMD EPYC), summing to 84 s.", "r²SCAN relaxation (12 atoms, 96 k-points, 6 steps): 11 s on 16 vCPUs (AMD EPYC).", "r²SCAN single point with band energies, 3 runs (12 atoms, 96 k-points): from 16 s (bands at 95 k-points) to 19 s (bands at 92 k-points) on 16 vCPUs (AMD EPYC), summing to 52 s.", "r²SCAN single point with band energies (12 atoms, 96 k-points, bands at 7 k-points): 22 s on 4 vCPUs (AMD EPYC).", "r²SCAN+SOC single point with band energies (12 atoms, 54 k-points, bands at 17 k-points): 20 s on 16 vCPUs (AMD EPYC).", "Together these used 30 vCPU-minutes."]}}